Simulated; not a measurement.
{"formula": "Pt2PdSb", "space_group": "P4/mmm", "property": "orbital make-up of the electronic states", "method": {"name": "r²SCAN, with Löwdin's projections of the states", "program": "our DFT code", "known_error": "In our tests on 61 crystals, our DFT code and VASP agreed within 0.05 eV on a centre and 1 point on a share nine times in ten, but another choice of orbitals often changes a share by 10 to 60% of itself, and typically moves a centre by 0.1 eV, or by 0.3 for an early metal's d and 0.7 for a metal's p."}, "notes": ["Our DFT code projects the states on free atoms' orbitals, made orthogonal by Löwdin's method, and our own script averages over energy, so counts and shares are approximate.", "A shell's centre is the mean energy of the middle 80% of its filled states, over all its element's atoms, and its marks are the means around their 10% and 90% points. Its count includes its share of the bonds, so a formally empty shell has one too.", "Energies are from the Fermi level, and states are counted down to −12 eV, or −17 for Sb 5s and Sb 5p. A shell may have gaps between its marks, so its centre is a mean and needn't be a level. Weight in a distant band can pull a mark far out, and the centre too.", "Densities of states are of both spins, and are converged to about 5%, except beside narrow peaks and in dips. Those at the Fermi level are averaged over about 0.1 eV, so beside a steep edge they take in its tail.", "The rest of the states lies in shells that aren't named, such as most elements' outer s, or in no orbital, as between the atoms. Most metals' empty p shells aren't projected on, so their neighbours' counts and shares take in part of that weight.", "These states are calculated without spin–orbit coupling, which would split Pt 5d and Sb 5p."], "values": {"filled_shells": {"Pt 5d": {"electrons_per_atom": 9.1, "centre_eV": -3.57, "lower_mark_eV": -6.0, "upper_mark_eV": -1.4}, "Pd 4d": {"electrons_per_atom": 9.3, "centre_eV": -3.27, "lower_mark_eV": -5.7, "upper_mark_eV": -1.3}, "Sb 5s": {"electrons_per_atom": 1.6, "centre_eV": -10.47, "lower_mark_eV": -12.3, "upper_mark_eV": -2.2}, "Sb 5p": {"electrons_per_atom": 3.0, "centre_eV": -5.71, "lower_mark_eV": -7.7, "upper_mark_eV": -1.8}}, "states_at_the_fermi_level_per_eV_per_atom": 0.9, "mean_states_per_eV_per_atom_in_ranges_from_the_fermi_level": {"−1.5 to 0 eV": 0.54, "−0.3 to 0 eV": 0.58, "0 to 0.3 eV": 0.86, "0 to 1.5 eV": 0.51}, "shares_at_the_fermi_level_percent": {"Pt 5d": 38, "Pd 4d": 26, "Sb 5p": 24, "Sb 5s": 3, "the rest": 9}, "states_at_the_fermi_level_per_eV_per_atom_of_its_element": {"Pt 5d": 0.68, "Pd 4d": 0.94, "Sb 5s": 0.11, "Sb 5p": 0.85}}, "structure": {"cell": {"a": 4.012, "c": 4.101}, "sites": [["Pt", "2e", 0, 0.5, 0.5], ["Pd", "1a", 0, 0, 0], ["Sb", "1c", 0.5, 0.5, 0]], "relaxed_in": "r²SCAN", "starting_structure": "a calculated one from the Alexandria database"}, "ground_state": {"method": "r²SCAN", "program": "our DFT code", "energy_above_hull_meV_per_atom": 112, "magnetic_order": "none"}, "notes_on_the_results": {"notes": ["Within 1.5 eV of the Fermi level the density of states, per eV and atom and averaged over about 0.1 eV, is highest (0.90) at the Fermi level. It stays above half of that from −0.18 to +0.58 eV. Within 1.5 eV of the Fermi level it is lowest (0.31) at the upper end of that range."]}, "run_times": {"this_property": ["Our DFT code, r²SCAN single point with density of states (4 atoms, 9×9×9 k-mesh, 16×16×16 k-mesh for the density of states): 12 s on 4 vCPUs (AMD EPYC)."]}}